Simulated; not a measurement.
{"series": "AlCl3* → AlCl2* + Cl* on Al₃Sc(111)", "what_changes": "the layer that covers the face", "about": "These values are gathered from the members' own records, and the series may have further members that aren't given here. A pair of members is compared in the methods that have both. The methods disagree on it if two put it in opposite orders, each by more than any stated margin, and it's otherwise too close to tell if one is within that margin. Signs are counted likewise. A percentage is null where the mean size is within the margin. Agreement between methods doesn't show that they're right.", "quantities": [{"quantity": "the top above the free molecule, in eV", "methods_and_checks": ["Plane-wave PAW DFT. rev-vdW-DF2 made the structures and vibrations, from starts that learned potentials proposed, and r²SCAN+rVV10, optB88-vdW and RPBE are single points on those structures. optB88-vdW is close kin to rev-vdW-DF2, so their agreement shows little. RPBE has no dispersion, so it binds large fragments too weakly, to the slab and to each other. A star marks what is adsorbed. Energies are electronic, with no zero-point energy unless they say so. PET-MAD ran with D3 dispersion. A covered cell keeps its whole layer, and no barrier to getting through that is counted. Against 15 barriers of small molecules on Ru, Rh, Ir and NiAl, derived from measurements (three are those of functionals that match molecular beams, one of them RPBE), the mean absolute error was 0.41 eV (46% of the mean size) in rev-vdW-DF2, 0.50 (55%) in r²SCAN+rVV10, 0.35 (39%) in optB88-vdW and 0.16 (18%) in RPBE. On average rev-vdW-DF2 put the 7 from the gas 0.56 eV (77%) too low, the 5 splittings on the surface 0.29 eV (31%) too low and the 3 recombinations 0.28 eV (22%) too high. In rev-vdW-DF2, 29 differences between them of over 0.2 eV (0.87 on average) were 58% off, and 86% had the right sign. So rev-vdW-DF2 missed our pass mark (0.2 eV and 25%, with differences under 50% off and 85% right in sign). RPBE met it. Trends between faces are barely tested. No measured case had a halogen, a precursor or a large ligand, or was on Mo or a silicide. That check is of clean faces. Among spectators only two values were checked, water's binding among O on Ru and CO's barrier to burning among O on Rh (with 0.44 of a layer, against the measured 0.5), and the mean absolute error was 0.18 eV (20% of the mean size) in rev-vdW-DF2, 0.33 (37%) in r²SCAN+rVV10, 0.18 (21%) in optB88-vdW and 0.27 (30%) in RPBE. These are too few for a pass."], "members": [{"member": "none", "rev-vdW-DF2": -1.72, "r²SCAN+rVV10": -1.72, "optB88-vdW": -1.75, "RPBE": -0.78}, {"member": "(MeCp)*, 5 in the cell, or 2.5 a nm² (MeCp is methylcyclopentadienyl, C6H7)", "note": "Its own record lists doubts. ", "rev-vdW-DF2": -1.35, "r²SCAN+rVV10": -1.44, "optB88-vdW": -1.41, "RPBE": 0.23}, {"member": "Me-amd*, 5 in the cell, or 2.5 a nm² (Me-amd is N,N'-dimethylacetamidinate, C4H9N2)", "note": "Its own record lists doubts. ", "rev-vdW-DF2": -1.39, "r²SCAN+rVV10": -1.37, "optB88-vdW": -1.5, "RPBE": -0.22}, {"member": "acac*, 5 in the cell, or 2.5 a nm² (acac is acetylacetonate, C5H7O2)", "note": "Its own record lists doubts.", "rev-vdW-DF2": -1.32, "r²SCAN+rVV10": -1.09, "optB88-vdW": -1.42, "RPBE": -0.49}, {"member": "(Cp)*, 6 in the cell, or 3.0 a nm² (Cp is cyclopentadienyl, C5H5)", "note": "Its own record lists doubts.", "rev-vdW-DF2": -1.11, "r²SCAN+rVV10": -1.11, "optB88-vdW": -1.2, "RPBE": 0.44}, {"member": "N(CH3)2*, 5 in the cell, or 4.3 a nm²", "note": "Its own record lists doubts.", "rev-vdW-DF2": -0.97, "r²SCAN+rVV10": -0.99, "optB88-vdW": -1.1, "RPBE": 0.89}, {"member": "I*, 6 in the cell, or 5.2 a nm²", "note": "Its own record lists doubts. ", "rev-vdW-DF2": -0.64, "r²SCAN+rVV10": -0.63, "optB88-vdW": -0.68, "RPBE": 0.82}, {"member": "Br*, 9 in the cell, or 7.7 a nm²", "note": "Its own record lists doubts.", "rev-vdW-DF2": 0.57, "r²SCAN+rVV10": 0.46, "optB88-vdW": 0.57, "RPBE": 2.35}, {"member": "Sc*, 12 in the cell, or 10.3 a nm²", "note": "Its own record lists doubts.", "rev-vdW-DF2": -3.97, "r²SCAN+rVV10": -4.12, "optB88-vdW": -4.07, "RPBE": -3.47}, {"member": "Al*, 19 in the cell, or 16.4 a nm²", "note": "Its own record lists doubts.", "r²SCAN+rVV10": -1.19, "optB88-vdW": -1.42, "RPBE": -0.57}]}]}